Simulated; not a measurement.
{"formula": "BaCr2S4", "space_group": "Pmmn", "property": "band gap and magnetic moments under pressure", "method": {"name": "r²SCAN, from cells of slightly less and more volume with the shape and atoms relaxed, at 0 K", "program": "dft", "known_error": "In our tests of r²SCAN on nine mostly stiff crystals without moments, the gap's dE/d ln V was on average 1.0 eV from the measured one and its dE/dP 7 meV per GPa, though a soft crystal's error per GPa can be many times that, and those tests say nothing of a magnet's slopes."}, "notes": ["The remaining notes are on the crystal's structure and ground state.", "r²SCAN can choose the wrong magnetic order, or give one to a crystal that really has none."], "caution": "Some of these results are doubtful; see the notes after them.", "values": {"gap_slope_with_pressure_meV_per_GPa": null, "gap_slope_with_log_volume_eV": null, "least_direct_gap_slope_with_log_volume_eV": 0.03, "log_moment_slope_with_log_volume": 0.34, "hydrostatic_bulk_modulus_GPa": 61.9}, "structure": {"origin_choice": 2, "cell": {"a": 7.128, "b": 14.455, "c": 6.19}, "sites": [["Ba", "2a", 0.25, 0.25, 0.1391], ["Ba", "2b", 0.25, 0.75, 0.4689], ["Cr", "4c", 0, 0, 0], ["Cr", "4e", 0.25, 0.0019, 0.4971], ["S", "4e", 0.25, 0.0891, 0.826], ["S", "4e", 0.25, 0.5875, 0.1615], ["S", "8g", 0.001, 0.5905, 0.6662]], "relaxed_in": "r²SCAN", "starting_structure": "a guess, made by putting other elements into another crystal's structure, and relaxing or resizing it with learned potentials"}, "ground_state": {"method": "r²SCAN", "program": "dft", "energy_above_hull_meV_per_atom": 0, "band_gap_eV": 1.89, "magnetic_order": "antiferromagnetic", "kind_of_order_is_decided_in_this_method": false}, "notes_on_the_results": {"notes": ["With 2% less and more volume (steps of 0.02 in ln V), and the shape and atoms relaxed, in the same magnetic order, the pressure changes by +1.29 and −1.19 GPa, which is a bulk modulus of 61.9 GPa. Each 1% of volume changes a by 0.34%, b by 0.35% and c by 0.31%.", "The r²SCAN gap changes by −13 meV when squeezed and by +5 meV when stretched. Those make no single slope. The squeezed side alone gives a dE/d ln V of 0.66 eV and the stretched side 0.24, and neither counts as a result.", "The least direct gap changes by −3 meV when squeezed and by −2 meV when stretched, so its dE/d ln V is 0.03 eV and its dE/dP is −0.5 meV per GPa. The two sides differ, so that slope is rough.", "The integral of the spin density's size, which is 0.97 μB per atom, changes by −0.67% when squeezed and by +0.69% when stretched, so d ln m/d ln V is 0.34.", "A slope of under 1 eV in the volume is within the method's error, so even its sign is unsure.", "The remaining notes are on the crystal's structure and ground state.", "The magnetic order is undecided, since the lowest states are too close to rank with confidence.", "The gap depends on the order: in r²SCAN and on the same k-points, another state, with a net moment of 6.0 μB per formula unit, has a gap that is 0.25 eV narrower.", "Without a U, the gap in r²SCAN of a compound with moments on an open d shell can be several times too narrow."]}, "run_times": {"this_property": ["r²SCAN relaxation in a fixed cell, 6 runs (28 atoms, 64 k-points, spin-polarised): from 45 s (2 steps) to 65 s (3 steps) on 16 vCPUs (AMD EPYC), summing to 5.6 min.", "r²SCAN single point with band energies, 3 runs (28 atoms, 64 k-points, bands at 41 k-points, spin-polarised): 48 to 52 s each on 16 vCPUs (AMD EPYC), summing to 2.5 min.", "Together these used 2.2 vCPU-hours."]}}